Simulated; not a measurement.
{"formula": "LiGa(SO4)2", "space_group": "C2/m", "property": "effective masses", "method": {"name": "r²SCAN without spin–orbit coupling or phonons, as the bare bands' conductivity masses, averaged over each edge's carriers at 300 K", "program": "The DFT code and BoltzTraP2 26.3.1", "known_error": "In our tests against HSE06 with spin–orbit coupling, r²SCAN's mean masses were 8% off for the electrons of 12 semiconductors and 13% off for the holes of nine, which were mostly too light."}, "notes": ["A carrier's mass is the harmonic mean over directions.", "The distance to the next band is the least at one k-point, among the states within 0.1 eV of the edge.", "Coordinates of k are in the reciprocal axes of the conventional cell.", "The remaining notes are on the crystal's structure and ground state.", "The gap in r²SCAN is typically 20 to 30% too narrow, by our tests."], "values": {"electron_mass_mₑ": 0.76, "electron_masses_by_direction_mₑ": {"along b": 0.43, "at 17° from a": 1.1, "at 17° from the normal to the ab plane": 1.4}, "electron_density_of_states_mass_mₑ": 0.84, "effective_density_of_conduction_states_at_300_K_per_cm3": 1.9e+19, "conduction_bottom_at": "Γ", "distance_to_the_next_conduction_band_eV": 2.61, "hole_mass_mₑ": 2.2, "hole_masses_by_direction_mₑ": {"along b": 1.4, "at 19° from [101]": 2.1, "at 10° from [10−1]": 4.6}, "hole_density_of_states_mass_mₑ": 2.3, "effective_density_of_valence_states_at_300_K_per_cm3": 8.8e+19, "valence_top_at": "zone-boundary point k = (1, 0, 0)", "distance_to_the_next_valence_band_eV": 0.31}, "structure": {"cell": {"a": 7.796, "b": 5.134, "c": 6.562, "beta": 92.72}, "sites": [["Li", "2a", 0, 0, 0], ["Ga", "2c", 0, 0, 0.5], ["S", "4i", 0.3451, 0, 0.2677], ["O", "4i", 0.2448, 0, 0.0789], ["O", "4i", 0.2411, 0, 0.451], ["O", "8j", 0.0409, 0.2643, 0.7198]], "relaxed_in": "r²SCAN", "starting_structure": "a calculated one, made by putting other elements into a structure from the Materials Project or the Crystallography Open Database and relaxing it with the learned potential PET-OMat"}, "ground_state": {"method": "r²SCAN", "program": "dft", "energy_above_hull_meV_per_atom": 7, "magnetic_order": "none"}, "run_times": {"this_property": ["r²SCAN single point with band energies (12 atoms, 75 k-points, bands at 115 k-points): 10 s on 4 vCPUs (Intel Xeon).", "r²SCAN single point with band energies, 4 runs (12 atoms, 75 k-points): from 7 s (bands at 288 k-points) to 9 s (bands at 320 k-points) on 16 vCPUs (Intel Xeon), summing to 33 s.", "BoltzTraP2, band interpolation and Boltzmann transport (12 atoms, 3 bands, 618 irreducible k-points): 9 s on 4 vCPUs (AMD EPYC).", "Together these used 10 vCPU-minutes."]}}